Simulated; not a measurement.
{"formula": "CeNiAsO", "space_group": "P4/nmm", "property": "Bader charges", "method": {"name": "r²SCAN, with Bader's analysis of the density", "program": "our DFT code", "known_error": "In our tests on over 100 crystals, our DFT code's and VASP's mean charges of an element differed by 0.01 e in the median, and by about 0.3 e at most, in perchlorates, where our DFT code's match a calculation with all the electrons."}, "notes": ["A Bader charge is not an oxidation state: in a salt it's usually smaller, and in an alloy it also counts how the atoms share the space.", "Our own script averages the atoms' charges, and gives any maximum of the density on a bond between two like atoms of a non-metal or metalloid to those atoms.", "Electrons between the atoms, as in an electride, count as an atom's unless the density has a maximum there.", "The remaining notes are on the crystal's structure and ground state.", "r²SCAN leaves the 4f electron of trivalent Ce at the Fermi level, which can make an insulator a metal. A partly filled 4f shell has several states in r²SCAN, and a calculation can end in one that is up to 0.1 eV per atom above the lowest.", "r²SCAN can give a metal moments that are too large, or that the real one lacks, and can choose the wrong order."], "caution": "The crystal's structure or ground state is in some doubt; see the notes after the results.", "structure": {"origin_choice": 2, "cell": {"a": 4.005, "c": 8.124}, "sites": [["Ce", "2c", 0.25, 0.25, 0.3502], ["Ni", "2a", 0.75, 0.25, 0], ["As", "2c", 0.25, 0.25, 0.8533], ["O", "2b", 0.75, 0.25, 0.5]], "relaxed_in": "r²SCAN", "starting_structure": "a calculated one from the Materials Project"}, "values": {"mean_charges_e": {"Ce": 2.01, "Ni": 0.01, "As": -0.72, "O": -1.3}, "mean_basin_volumes_Å3": {"Ce": 17.9, "Ni": 12.9, "As": 21.9, "O": 12.4}}, "ground_state": {"method": "r²SCAN", "program": "our DFT code", "energy_above_hull_meV_per_atom": 0, "magnetic_order": "antiferromagnetic"}, "notes_on_the_results": {"notes": ["The remaining notes are on the crystal's structure and ground state.", "In its magnetic order, a distortion strains the crystal by up to 0.3%, which is averaged out in the structure that is given."]}, "run_times": {"this_property": ["Our DFT code, r²SCAN single point with Bader charges (16 atoms, 384 k-points, spin-polarised): 2.8 min on 16 vCPUs (Intel Xeon)."]}}